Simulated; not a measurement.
{"formula": "RbYS4", "space_group": "P4/nbm", "property": "electric field gradients and quadrupole couplings", "method": {"name": "r²SCAN", "program": "dft", "known_error": "In our tests on 74 crystals, 83 quadrupole couplings of various elements lay typically 10% from the measured ones, and within 25% four times in five, though small ones can be far off."}, "notes": ["The gradients are for atoms at rest. Vzz is the tensor's principal value of largest size. A coupling is the size of eQVzz/h, for the isotope's tabulated quadrupole moment Q (Stone, IAEA, INDC(NDS)-0833, 2021).", "The remaining notes are on the crystal's structure and ground state.", "The gap in r²SCAN is typically 20 to 30% too narrow, by our tests."], "structure": {"origin_choice": 2, "cell": {"a": 5.955, "c": 8.25}, "sites": [["Rb", "2a", 0.25, 0.25, 0], ["Y", "2b", 0.25, 0.25, 0.5], ["S", "8m", 0.125, 0.875, 0.3035]], "relaxed_in": "r²SCAN", "starting_structure": "a calculated one, made by putting other elements into a structure from the Materials Project or the Crystallography Open Database and relaxing it with the learned potential PET-OMat"}, "values": {"sites": {"Rb": {"Vzz_1e21_V_per_m2": -4.85, "asymmetry": 0.0, "Vzz_axis": "along c", "isotope": "87Rb", "quadrupole_coupling_size_MHz": 15.7, "highest_NQR_line_MHz": 7.83}, "Y": {"Vzz_1e21_V_per_m2": 1.99, "asymmetry": 0.0}, "S": {"Vzz_1e21_V_per_m2": 25.8, "asymmetry": 0.06, "isotope": "33S", "quadrupole_coupling_size_MHz": 43.4, "highest_NQR_line_MHz": 21.7}}}, "ground_state": {"method": "r²SCAN", "program": "dft", "energy_above_hull_meV_per_atom": 12, "magnetic_order": "none"}, "run_times": {"this_property": ["r²SCAN single point with electric field gradients (12 atoms, 150 k-points): 13 s on 4 vCPUs (Intel Xeon)."]}}